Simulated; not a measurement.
{"formula": "C3H10Cl2N2Pd", "space_group": "Pbcm", "property": "relaxed structure and formation energy", "method": {"name": "r²SCAN+rVV10", "program": "dft", "known_error": "On molecular and organic crystals with hydrogen in our tests, none with a Hubbard U, it put 14 formation energies 0.1 eV per atom below their measured enthalpies, and made volumes 5% too small, on average. Its competing phases and elements may have used any of our builds. Put on one zero, their energies agreed within 0.13 meV per atom in nine of ten, but about one magnetic run in fifty ended in another state."}, "notes": ["The hull is built from a list of measured and predicted phases of these elements, in the same method. Most of those were relaxed by a learned potential and then loosely by DFT, which in a few left the potential's cell as it was.", "In our tests the cohesive energies of 22 transition metals missed by 0.4 eV per atom on average, and a compound carries its elements' errors in proportion.", "The formation energy leaves out zero-point energy, which matters with so much hydrogen, and in our tests those of compounds rich in N–H bonds lay 0.06 to 0.19 eV per atom below their measured enthalpies.", "The cohesive energy is relative to free atoms, and not to free molecules.", "An organic compound can lie far above the hull and still keep, since its bonds change only over high barriers.", "The groups are judged by their atoms' distances, and leave out bonds to metals.", "A label such as H1 counts that element's sites, in the structure's order.", "The formation energy is relative to N₂ molecules, H₂ molecules, fcc Pd (ferromagnetic in r²SCAN+rVV10, unlike the real metal; the moments lower that metal by about 10 meV per Pd atom), graphite and Cl₂ molecules.", "Our list of phases has no other structure of this formula, so none was compared."], "caution": "Some of these results are doubtful; see the notes after them.", "values": {"formation_energy_eV_per_atom": -0.375, "energy_above_hull_meV_per_atom": 131, "cohesive_energy_eV_per_atom": 3.88, "band_gap_eV": 1.82, "gap_is_direct": true, "least_direct_gap_eV": 1.82, "density_g_per_cm3": 2.32, "volume_Å3_per_atom": 10.02, "magnetic_order": "none", "covalent_groups_of_non_metals_per_formula_unit": {"C3H10N2": 1}, "dimensions_of_bonding": 0, "is_polar": false, "nearest_neighbours_Å": {"N–H": 1.02, "H–C": 1.09, "N–Pd": 2.04, "H–Cl": 2.28}, "neighbours": {"N": "2 H at 1.02 and 1.03 Å (107° apart), 1 C at 1.47 Å and 1 Pd at 2.04 Å (C–N–Pd 121°)", "H1, H2, H5 and H6": "1 C at 1.09 to 1.10 Å", "H3 and H4": "1 N at 1.02 to 1.03 Å, facing 1 Cl at 2.28 to 2.45 Å (N–H···Cl 142 to 161°)", "Pd": "2 N at 2.04 Å (94° apart) and 2 Cl at 2.34 Å [PdN₂Cl₂ square, angles 86 to 94°]", "C1": "2 H at 1.09 and 1.10 Å (108° apart) and 2 C at 1.51 Å (C–C–C 113°)", "C2": "2 H at 1.09 and 1.10 Å (108° apart), 1 N at 1.47 Å and 1 C at 1.51 Å (N–C–C 112°)", "Cl": "1 H at 2.28 Å (bonded to another atom) and 1 Pd at 2.34 Å"}, "shortest_distances_of_other_pairs_Å": {"Pd–Pd": 3.46}, "lowest_mixture_of_other_formulas": [{"formula": "NH4Cl", "space_group": "P-43m", "share_of_atoms": 0.667, "formation_energy_eV_per_atom": -0.706, "structure_is_from": "the Materials Project"}, {"formula": "CH4", "space_group": "I-43m", "share_of_atoms": 0.139, "formation_energy_eV_per_atom": -0.258, "structure_is_from": "the Materials Project"}, {"formula": "C", "share_of_atoms": 0.139}, {"formula": "Pd", "share_of_atoms": 0.056}], "energy_above_that_mixture_meV_per_atom": 131}, "measured": ["Measured at 296 K: a = 8.386 Å, b = 7.167 Å and c = 12.880 Å (Odoko and Okabe, Acta Crystallographica C, 2006; COD 2015265). The relaxed volume is 6.8% smaller. In the measured cell, the relaxed fractional coordinates put every atom but H within 0.24 Å of its measured place, and every H within 0.40 Å. A measured place of H is often rough, above all where it was found with X-rays, which hardly see H and put it too near the atom that it is bonded to.", "Measured: volume 10.75 Å³/atom (296 K, diffraction)."], "structure": {"cell": {"a": 8.212, "b": 6.907, "c": 12.716}, "sites": [["N", "8e", 0.1749, 0.0882, 0.1321], ["H", "4d", 0.3839, 0.292, 0.25], ["H", "4d", 0.4552, 0.6225, 0.25], ["H", "8e", 0.1333, 0.0073, 0.0705], ["H", "8e", 0.1645, 0.2311, 0.1111], ["H", "8e", 0.3605, 0.6131, 0.6533], ["H", "8e", 0.4177, 0.0965, 0.0825], ["Pd", "4d", 0.007, 0.0653, 0.25], ["C", "4d", 0.4124, 0.137, 0.25], ["C", "8e", 0.3481, 0.044, 0.1504], ["Cl", "8e", 0.1876, 0.5604, 0.1154]], "relaxed_in": "r²SCAN+rVV10", "before_relaxation": {"source": "a measured one from the Crystallography Open Database", "space_group": "Pbcm", "cell": {"a": 8.386, "b": 7.167, "c": 12.88}, "sites": [["N", "8e", 0.1721, 0.0737, 0.1349], ["H", "4d", 0.3869, 0.2373, 0.25], ["H", "4d", 0.4765, 0.5884, 0.25], ["H", "8e", 0.1365, 0.006, 0.0808], ["H", "8e", 0.1717, 0.1938, 0.1144], ["H", "8e", 0.3497, 0.6145, 0.6558], ["H", "8e", 0.4049, 0.0617, 0.0931], ["Pd", "4d", 0.0071, 0.0493, 0.25], ["C", "4d", 0.4087, 0.1044, 0.25], ["C", "8e", 0.3417, 0.0204, 0.1518], ["Cl", "8e", 0.183, 0.5378, 0.1183]]}}, "notes_on_the_results": {"notes": ["DFT reaches this structure both by itself and after a learned potential has taken the relaxation's first steps. No distortion of lower symmetry was looked for, except any that an order of spins or orbitals brings, so the crystal may be unstable against one.", "Its volume ends 7% smaller than in the measured structure from which it began. The calculation leaves out thermal and zero-point expansion.", "The strongest bonds, judged by their lengths, form separate PdC₃N₂H₁₀Cl₂ groups, and the shortest contact between those is H–Cl at 2.28 Å. Between atoms other than H it is N–Cl at 3.27 Å.", "No moments survive from a start with parallel spins.", "The band gap is direct, at Γ.", "In our tests on crystals of molecules, so narrow a gap in r²SCAN+rVV10 was typically 25 to 40% narrower than HSE06's."]}, "run_times": {"relaxation_and_ground_state": ["The learned potential PET-MAD, first guess at the structure, which DFT may not use (72 atoms): 31 s on 4 vCPUs (AMD EPYC).", "r²SCAN+rVV10 single point, 2 runs (72 atoms, 18 k-points, spin-polarised): 23 to 26 s each on 16 vCPUs (Intel Xeon).", "r²SCAN+rVV10 relaxation, 5 runs (72 atoms): from 18 s (18 k-points, 2 steps) to 49 s (18 k-points, 12 steps) on 16 vCPUs, summing to 2.7 min.", "r²SCAN+rVV10 single point with band energies, 2 runs (72 atoms, 18 k-points): 15 s (bands at 5 k-points) and 32 s (bands at 60 k-points) on 16 vCPUs.", "Together these used 71 vCPU-minutes."]}}